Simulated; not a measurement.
{"formula": "Ba2BiIrO6", "space_group": "Fm-3m", "property": "electric field gradients and quadrupole couplings", "method": {"name": "r²SCAN", "program": "dft", "known_error": "In our tests on 74 crystals, none a known magnet or with a U, 83 quadrupole couplings lay typically 10% from the measured ones, but small ones can be far off, and in four salts with nearly degenerate d orbitals Fe's Mössbauer splittings were mostly 1.6 to 3 times too large."}, "notes": ["The gradients are for atoms at rest. Vzz is the tensor's principal value of largest size. A coupling is the size of eQVzz/h, for the isotope's tabulated quadrupole moment Q (Stone, IAEA, INDC(NDS)-0833, 2021).", "Spin–orbit coupling is left out, which can move the gradients at and beside Bi and Ir. In our tests it moved some heavy elements' by next to nothing, and Bi's in Bi₂Se₃ by over half.", "The gradients are those of the magnetic state, whose order, uneven filling of the orbitals or slight distortion can give a site a gradient or an asymmetry that the structure's symmetry forbids. Where it makes a site's atoms differ, the largest is given. An NQR line leaves out the hyperfine field of that order, which would split it.", "The remaining notes are on the crystal's structure and ground state.", "Without a U, r²SCAN can turn an insulating oxide or halide with moments into a metal.", "The magnetic orders were compared without spin–orbit coupling, which is strong on Ir, and can change which is lowest.", "r²SCAN can give a metal moments that are too large, or that the real one lacks, and can choose the wrong order."], "caution": "The crystal's structure or ground state is in some doubt; see the notes after the results.", "structure": {"cell": {"a": 8.498}, "sites": [["Ba", "8c", 0.25, 0.25, 0.25], ["Bi", "4a", 0, 0, 0], ["Ir", "4b", 0.5, 0.5, 0.5], ["O", "24e", 0.2683, 0, 0]], "relaxed_in": "r²SCAN", "starting_structure": "a calculated one from the Materials Project"}, "values": {"sites": {"Ba": {"Vzz_1e21_V_per_m2": 0.0}, "Bi": {"Vzz_1e21_V_per_m2": 0.0}, "Ir": {"Vzz_1e21_V_per_m2": 0.0}, "O": {"Vzz_1e21_V_per_m2": 9.11, "asymmetry": 0.0, "Vzz_axis": "along ⟨100⟩ (towards a neighbouring Ir)", "isotope": "17O", "quadrupole_coupling_size_MHz": 5.64, "highest_NQR_line_MHz": 1.69}}}, "ground_state": {"method": "r²SCAN", "program": "dft", "energy_above_hull_meV_per_atom": 26, "magnetic_order": "ferromagnetic"}, "notes_on_the_results": {"notes": ["Among the atoms of O, Vzz lies along 3 different directions.", "By Löwdin's projections, O's p orbital along the axis of Vzz holds 1.50 electrons, and the two across it 1.74 each on average. These counts move charge from anions to cations, so they compare only between sites with like neighbours, and to about 0.03 electron. In our tests such counts followed large changes of a gradient, but not always those of about 10%.", "The remaining notes are on the crystal's structure and ground state.", "Another structure of this formula, one from the Materials Project in space group P-1, lies 5 meV per atom below the crystal.", "The Ir ions lie on a symmetry axis and, by a rough count from the net moment, may have their d level partly filled. Uniform strains that split it led to no clearly lower state, but no run started from a Jahn–Teller distortion that alternates from ion to ion. So r²SCAN could have missed a gap that needs such a distortion, or an order of the orbitals or charges.", "Spin–orbit coupling takes the ground state's density of states at the Fermi level from 0.41 to 0.18 per eV per atom."]}, "run_times": {"this_property": ["r²SCAN single point with electric field gradients, 2 runs (10 atoms, spin-polarised): 10 s (11×11×11 k-mesh) and 21 s (14×14×14 k-mesh) on 16 vCPUs (AMD EPYC).", "r²SCAN single point (10 atoms, 8×8×8 k-mesh, spin-polarised): 24 s on 4 vCPUs (AMD EPYC).", "Together these used 9.9 vCPU-minutes."]}}